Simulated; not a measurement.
{"material": "amorphous SiO₂/largely crystalline HfO₂ with an oxide layer of Hg, at 3.6×10¹⁴ cations/cm²", "family": "thinner and thicker dipole layers between amorphous silica and largely crystalline hafnia", "design": {"dopant": "Hg", "codopant": null, "share": 50, "cations": 4}, "added_cations_1e14_per_cm2": {"Hg": 3.63}, "method": "Learned potentials made this structure. NEP89 quenched the two films, and PET-MAD relaxed them, and then, with every mass set to 25 u, melted the middle of the stack at 5000 K, held it at 3200 K for 4.5 ps, cooled it to 1400 K in 9 ps and then to 100 K, and relaxed it. r²SCAN at 500 eV (PAW, Γ point, dipole correction) then relaxed it for up to 12 steps, towards 0.12 eV/Å. Atoms tagged 0 stayed where the potentials put them, and those tagged 2 moved as one body. The undoped stacks' and crystalline oxides' values were calculated beforehand in the DFT code, with the same PAW files. A threshold shift is the vacuum step of a blank, which is the same stack with a layer of HfO₂, less this stack's. The blank's layer has as many cations as this one. What HSE06 adds to the blank is taken from a blank with eight. No cell was tested for whether bonds still join the silica to the hafnia.", "check_against_measurements": "At this dose the method failed its check. With La, Al and Y, mean shifts from the blank were 0.165 V off, where predicting no shift gives 0.166, though the three came out in the measured order. From the stack with no layer, which wasn't the check's zero, they were 0.05 V off. The measured values were interpolated or scaled from other doses, and the other elements and quantities are unchecked at this one. No measured shift was compared for Hg.", "limits": "There is no silicon channel, gate metal or fixed charge, and the layer was put at the interface by hand. The potentials have no explicit long-range electrostatics. PET-MAD's energies favour large dipoles more than r²SCAN's do, so it probably exaggerates differences between layers. The slab's free faces can set its gap. The melt's height is fixed by an assumed volume for each oxide, which the added thickness mostly repeats.", "note": "This is one small glass. Its step scatters from glass to glass by 0.6 to 1.2 V, depending on the layer, so only the mean of many is a prediction. A state's shares are as the DFT code divides it among the atoms, and another division would give other shares.", "zero_of_the_shifts": "The blank only adds HfO₂ to HfO₂, which should shift nothing, yet its vacuum step lies 0.21 ± 0.05 V from that of the stack with no layer, for an unknown cause. So the zero of these shifts is unsure by about that much, and those from the blank were mostly more negative than the measured ones.", "threshold_shift_of_all_cells_V": {"mean": -0.625, "standard_error": 0.087, "cells": 96, "mean_from_the_stack_with_no_layer": -0.365}, "left_out_of_the_mean_because": "the gap was under 0.2 eV", "r2SCAN": {"vacuum_step_hafnia_less_silica_eV": -0.974, "slab_gap_eV": 0.053, "highest_filled_state_shares": {"Si": 0.01, "O": 0.91, "Hf": 0.03, "Hg": 0.05}, "lowest_empty_state_shares": {"Si": 0.0, "O": 0.93, "Hf": 0.03, "Hg": 0.03}, "threshold_shift_V": 0.286, "largest_force_left_eV_per_angstrom": 0.288, "dopants": {"Hg": {"effective_coordination_number": 1.51, "oxygen_bond_angstrom": 2.051, "share_of_its_oxygens_on_Si": 0.67, "share_of_its_oxygens_on_Hf": 0.5}}, "Si_O_Si_bridges": 44, "oxygens_on_one_Si": 8, "O_O_bonds": 0}, "structure_from_the_learned_potentials": {"cell_angstrom": [10.5, 10.5, 28.0], "elements": "Si O O O O O O O O O Si O Si O O Si Si Si O O O O Si O O O O O Si O O Si O O O Si Si O O O O O O O O Si O Si O O Si Si Si O Si Si Si Si O O Si O O Si O O O Si O O Si O O O Hf Hf Hf O O Hf Hf O O O O Hf O O O Hf O O Hf O O O Hf O O Hf Hf Hf O Hf O O O O Hf O Hf O O O Hf Hf O O O O Hf O Hf O Hf O O O O Hf O O O O O O O Hf O O O O Hf Hf O Hg O Hg Hg Hg O O", "tags": "10111111100010110000100100100100111111000100100010111111100011001100011121121111111122221112121212122121122122222111212221212212122211211121122211111111", "positions_angstrom": [[6.182, 4.728, 12.143], [1.604, 3.578, 8.706], [9.132, 1.495, 9.789], [0.725, 2.517, 10.944], [7.249, 5.894, 12.369], [8.014, 9.694, 9.892], [7.128, 0.598, 12.034], [5.618, 4.965, 10.63], [5.432, 9.688, 10.717], [5.848, 6.997, 9.069], [1.526, 3.075, 7.173], [8.261, 9.441, 5.442], [6.299, 1.969, 11.897], [1.726, 1.472, 7.108], [9.621, 7.017, 12.225], [1.304, 4.3, 15.346], [8.939, 3.014, 6.088], [4.393, 4.19, 7.115], [9.164, 0.213, 7.565], [5.529, 4.785, 6.056], [3.47, 0.996, 10.191], [5.599, 0.946, 6.27], [9.341, 0.075, 5.947], [0.429, 2.883, 15.248], [7.541, 5.536, 7.626], [2.897, 3.779, 6.509], [4.717, 1.797, 12.448], [0.413, 10.182, 5.685], [8.28, 0.438, 8.885], [9.234, 7.728, 16.916], [4.138, 5.215, 8.348], [7.196, 8.347, 6.074], [1.277, 5.192, 10.857], [7.357, 8.401, 11.976], [0.664, 10.373, 10.132], [10.375, 1.126, 10.791], [1.456, 9.116, 9.516], [4.73, 2.792, 15.169], [1.435, 9.415, 7.925], [3.192, 10.084, 6.037], [8.231, 4.339, 5.384], [9.934, 0.554, 12.23], [5.116, 2.912, 7.811], [6.744, 0.899, 8.6], [8.231, 6.768, 9.958], [7.1, 5.345, 6.066], [7.702, 2.66, 7.112], [7.386, 6.855, 8.57], [2.968, 9.084, 10.103], [7.171, 6.848, 5.386], [1.636, 3.716, 10.322], [4.754, 5.932, 9.663], [4.16, 2.229, 10.932], [5.705, 2.336, 10.404], [4.17, 10.082, 9.819], [8.16, 7.003, 11.599], [6.994, 9.714, 11.157], [1.708, 10.411, 6.669], [7.702, 8.119, 7.603], [9.097, 1.572, 5.296], [4.313, 4.304, 14.594], [1.99, 7.351, 12.455], [4.488, 10.1, 8.266], [6.295, 1.896, 7.409], [1.025, 7.617, 9.931], [4.128, 4.238, 17.279], [5.653, 8.899, 6.092], [4.717, 10.113, 6.657], [10.487, 3.394, 6.599], [3.165, 3.462, 10.838], [1.944, 6.701, 10.983], [3.495, 6.536, 10.444], [4.734, 5.986, 22.704], [1.174, 5.95, 18.975], [5.166, 6.055, 17.276], [6.173, 9.489, 21.177], [10.419, 2.443, 17.409], [2.659, 4.237, 14.47], [9.241, 0.836, 16.962], [7.853, 0.751, 18.524], [2.578, 7.781, 18.542], [3.738, 9.517, 18.901], [6.429, 2.461, 19.042], [8.946, 6.045, 18.788], [2.292, 5.988, 22.652], [0.923, 2.488, 21.172], [9.985, 9.488, 22.703], [5.058, 0.739, 20.886], [6.435, 5.989, 19.018], [5.227, 2.508, 17.315], [8.95, 9.501, 18.678], [10.307, 7.738, 20.889], [5.203, 9.48, 17.485], [5.059, 7.737, 20.89], [6.438, 9.493, 19.084], [10.308, 4.239, 20.888], [10.434, 9.523, 17.15], [2.292, 2.488, 22.645], [0.45, 5.644, 15.289], [8.839, 4.236, 22.281], [6.176, 2.488, 21.182], [7.882, 4.257, 18.55], [9.985, 5.987, 22.703], [7.86, 7.744, 18.517], [9.441, 4.241, 17.165], [5.058, 4.236, 20.889], [2.334, 0.735, 20.69], [6.46, 0.69, 17.065], [0.924, 5.989, 21.177], [2.293, 9.491, 22.65], [3.586, 4.235, 22.278], [7.544, 2.49, 22.659], [7.586, 4.233, 20.697], [1.527, 4.115, 16.982], [2.689, 4.246, 18.636], [10.417, 6.122, 17.27], [7.586, 0.743, 20.697], [1.186, 2.51, 19.046], [7.585, 7.737, 20.696], [4.734, 9.487, 22.701], [3.586, 0.736, 22.275], [8.953, 2.465, 18.867], [6.173, 5.986, 21.179], [0.054, 9.63, 15.079], [3.588, 7.736, 22.279], [7.543, 9.491, 22.65], [4.848, 5.626, 15.326], [2.336, 4.239, 20.691], [4.002, 7.843, 17.023], [8.838, 7.737, 22.28], [9.987, 2.486, 22.701], [10.307, 0.737, 20.885], [1.233, 7.807, 17.081], [7.038, 3.313, 12.371], [4.734, 2.485, 22.704], [6.581, 4.164, 17.067], [3.994, 0.645, 16.933], [2.578, 0.711, 18.547], [7.544, 5.989, 22.652], [6.472, 7.812, 17.068], [1.178, 9.51, 19.02], [2.336, 7.737, 20.695], [0.923, 9.488, 21.176], [8.839, 0.737, 22.28], [1.242, 0.75, 17.071], [3.692, 0.75, 14.581], [3.725, 2.398, 18.793], [10.429, 1.532, 13.876], [2.796, 9.045, 13.426], [10.094, 8.23, 13.755], [3.7, 6.066, 18.804], [4.891, 4.55, 13.071]]}, "structure_after_r2SCAN": {"cell_angstrom": [10.5, 10.5, 28.0], "elements": "Si O O O O O O O O O Si O Si O O Si Si Si O O O O Si O O O O O Si O O Si O O O Si Si O O O O O O O O Si O Si O O Si Si Si O Si Si Si Si O O Si O O Si O O O Si O O Si O O O Hf Hf Hf O O Hf Hf O O O O Hf O O O Hf O O Hf O O O Hf O O Hf Hf Hf O Hf O O O O Hf O Hf O O O Hf Hf O O O O Hf O Hf O Hf O O O O Hf O O O O O O O Hf O O O O Hf Hf O Hg O Hg Hg Hg O O", "tags": "10111111100010110000100100100100111111000100100010111111100011001100011121121111111122221112121212122121122122222111212221212212122211211121122211111111", "positions_angstrom": [[6.374, 4.753, 12.034], [1.604, 3.578, 8.706], [9.156, 1.483, 9.786], [0.794, 2.452, 10.917], [7.575, 5.791, 12.248], [7.998, 9.716, 9.926], [7.074, 0.558, 12.091], [5.763, 4.936, 10.535], [5.388, 9.695, 10.715], [5.848, 6.997, 9.069], [1.526, 3.075, 7.173], [8.261, 9.441, 5.442], [6.258, 1.943, 11.966], [1.726, 1.472, 7.108], [9.681, 7.402, 12.139], [1.551, 4.702, 15.199], [8.939, 3.014, 6.088], [4.393, 4.19, 7.115], [9.164, 0.213, 7.565], [5.529, 4.785, 6.056], [3.427, 0.986, 10.23], [5.599, 0.946, 6.27], [9.341, 0.075, 5.947], [0.637, 3.308, 15.093], [7.541, 5.536, 7.626], [2.897, 3.779, 6.509], [4.675, 1.826, 12.539], [0.413, 10.182, 5.685], [8.28, 0.438, 8.885], [9.522, 8.165, 16.804], [4.138, 5.215, 8.348], [7.196, 8.347, 6.074], [1.256, 5.14, 10.833], [7.223, 8.337, 11.931], [0.599, 10.261, 10.216], [10.381, 1.102, 10.794], [1.44, 9.074, 9.507], [5.162, 3.304, 15.097], [1.435, 9.415, 7.925], [3.192, 10.084, 6.037], [8.231, 4.339, 5.384], [9.94, 0.718, 12.303], [5.116, 2.912, 7.811], [6.744, 0.899, 8.6], [8.296, 6.826, 9.909], [7.1, 5.345, 6.066], [7.702, 2.66, 7.112], [7.386, 6.855, 8.57], [2.95, 9.065, 10.102], [7.171, 6.848, 5.386], [1.667, 3.677, 10.308], [4.798, 5.897, 9.652], [4.138, 2.196, 10.994], [5.678, 2.275, 10.462], [4.134, 10.086, 9.811], [8.238, 7.092, 11.535], [6.939, 9.708, 11.161], [1.708, 10.411, 6.669], [7.702, 8.119, 7.603], [9.097, 1.572, 5.296], [4.581, 4.696, 14.498], [1.976, 7.206, 12.41], [4.488, 10.1, 8.266], [6.295, 1.896, 7.409], [1.069, 7.542, 9.857], [4.372, 4.722, 17.095], [5.653, 8.899, 6.092], [4.717, 10.113, 6.657], [10.487, 3.394, 6.599], [3.192, 3.467, 10.852], [1.965, 6.622, 10.912], [3.537, 6.47, 10.454], [5.063, 6.448, 22.572], [1.512, 6.401, 18.818], [5.464, 6.515, 17.136], [6.502, 9.951, 21.046], [10.711, 2.896, 17.265], [2.932, 4.583, 14.401], [9.517, 1.277, 16.818], [8.148, 1.215, 18.416], [2.889, 8.24, 18.431], [4.066, 9.994, 18.759], [6.777, 2.949, 18.874], [9.28, 6.495, 18.685], [2.622, 6.45, 22.521], [1.252, 2.95, 21.04], [10.314, 9.95, 22.572], [5.387, 1.201, 20.754], [6.769, 6.454, 18.88], [5.538, 2.977, 17.06], [9.273, 9.96, 18.558], [10.636, 8.2, 20.758], [5.522, 9.933, 17.36], [5.388, 8.199, 20.759], [6.772, 9.951, 18.936], [10.638, 4.701, 20.756], [10.715, 9.966, 17.035], [2.622, 2.951, 22.514], [0.74, 6.077, 15.158], [9.168, 4.699, 22.149], [6.505, 2.95, 21.05], [8.175, 4.709, 18.446], [10.314, 6.45, 22.572], [8.17, 8.196, 18.414], [9.68, 4.689, 17.018], [5.388, 4.699, 20.758], [2.663, 1.198, 20.558], [6.721, 1.155, 16.947], [1.253, 6.451, 21.046], [2.622, 9.954, 22.519], [3.916, 4.698, 22.146], [7.873, 2.953, 22.528], [7.916, 4.696, 20.565], [1.762, 4.543, 16.851], [2.974, 4.691, 18.5], [10.715, 6.545, 17.136], [7.915, 1.205, 20.565], [1.516, 2.958, 18.892], [7.914, 8.2, 20.564], [5.063, 9.949, 22.57], [3.916, 1.198, 22.144], [9.287, 2.909, 18.743], [6.502, 6.449, 21.048], [0.292, 9.98, 14.958], [3.917, 8.198, 22.147], [7.872, 9.953, 22.519], [5.025, 6.103, 15.185], [2.666, 4.702, 20.56], [4.282, 8.306, 16.882], [9.167, 8.199, 22.148], [10.316, 2.949, 22.569], [10.636, 1.199, 20.754], [1.52, 8.254, 16.966], [7.054, 3.278, 12.37], [5.063, 2.947, 22.572], [6.828, 4.692, 16.955], [4.24, 1.04, 16.688], [2.868, 1.168, 18.426], [7.873, 6.451, 22.521], [6.76, 8.263, 16.944], [1.508, 9.966, 18.871], [2.665, 8.2, 20.564], [1.252, 9.95, 21.044], [9.168, 1.2, 22.148], [1.528, 1.192, 16.926], [3.575, 0.328, 14.756], [4.052, 2.842, 18.563], [10.53, 1.96, 13.74], [2.846, 8.842, 13.262], [10.178, 8.611, 13.641], [4.031, 6.515, 18.676], [5.084, 4.889, 12.965]]}, "run_times": ["melt and quench of 2 cells with the learned potential PET-MAD, 64 runs (152 atoms): 1,968 to 5,319 s each on 4 vCPUs (AMD EPYC, Intel Xeon).", "r²SCAN relaxation, 122 runs (152 atoms): 125 to 1,780 s each on 16 vCPUs (AMD EPYC, Intel Xeon).", "HSE06 single point, 4 runs (152 atoms): 335 to 426 s each on 16 vCPUs (AMD EPYC)."]}